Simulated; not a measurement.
{"formula": "Cd(C2H6OS)2(SCN)2", "space_group": "P-1", "property": "band gap", "method": {"name": "HSE06, without phonons or spin–orbit coupling, but for the values that name the coupling", "program": "dft"}, "notes": ["Coordinates of k are in the reciprocal axes of the conventional cell."], "structure": {"cell": {"a": 5.837, "b": 7.786, "c": 8.081, "alpha": 112.37, "beta": 103.79, "gamma": 95.83}, "sites": [["N", "2i", 0.2532, 0.8104, 0.897], ["H", "2i", 0.0358, 0.7978, 0.5293], ["H", "2i", 0.1573, 0.435, 0.5891], ["H", "2i", 0.1198, 0.6043, 0.3608], ["H", "2i", 0.3203, 0.0752, 0.5406], ["H", "2i", 0.5257, 0.3003, 0.6869], ["H", "2i", 0.51, 0.1205, 0.772], ["Cd", "1a", 0, 0, 0], ["C", "2i", 0.0281, 0.332, 0.6006], ["C", "2i", 0.4078, 0.1806, 0.6843], ["C", "2i", 0.4116, 0.7742, 0.8327], ["O", "2i", -0.0069, 0.8984, 0.2345], ["S", "2i", 0.181, 0.2736, 0.7857], ["S", "2i", 0.3739, 0.284, 0.2615]], "relaxed_in": "r²SCAN+rVV10", "starting_structure": "a measured one from the Crystallography Open Database"}, "values": {"band_gap_eV": 5.21, "gap_type": "direct", "valence_top_at": "zone-boundary point k = (0, 0, 0.5)", "conduction_bottom_at": "zone-boundary point k = (0, 0, 0.5)", "least_direct_gap_eV": 5.21, "band_gap_with_spin_orbit_eV": 5.21}, "ground_state": {"method": "r²SCAN+rVV10", "program": "dft", "energy_above_hull_meV_per_atom": 238, "band_gap_eV": 4.36, "magnetic_order": "none"}, "notes_on_the_results": {"notes": ["The conduction bands are as low at a point near k = (0, 0.07, 0.33), to within 0.01 eV.", "Spin–orbit coupling doesn't change the gap in r²SCAN on this structure, and so is taken not to change HSE06's.", "The remaining notes are on the crystal's structure and ground state.", "Its volume ends 6% smaller than in the measured structure from which it began. The calculation leaves out thermal and zero-point expansion."], "on_the_method": {"known_error": "In our tests on crystals other than halides to which it gave 4 to 6 eV, HSE06 missed 14 measured band gaps by 0.4 eV on average, nearly always too narrow, and 28 edges of absorption by as much, either way."}}, "run_times": {"this_property": ["HSE06 single point with band energies (27 atoms, 24 k-points, bands at 6 k-points): 28 s on 16 vCPUs (AMD EPYC).", "r²SCAN single point, 2 runs (27 atoms): 5 s (36 k-points) and 13 s (140 k-points) on 16 vCPUs (AMD EPYC).", "r²SCAN single point with band energies, 3 runs (27 atoms, 36 k-points): from 7 s (bands at 24 k-points) to 13 s (bands at 144 k-points) on 16 vCPUs (AMD EPYC), summing to 27 s.", "r²SCAN+SOC single point with band energies (27 atoms, 36 k-points, with a search for the band edges over many further k-points): 16 s on 16 vCPUs (AMD EPYC).", "Together these used 24 vCPU-minutes.", "Of these, the runs added for a study of the band edges with spin–orbit coupling (methods run: r²SCAN, r²SCAN+SOC) used 16 vCPU-minutes.", "A calculation may also rest on runs that weren't added for it."]}}